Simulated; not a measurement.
{"conductor": "Al (fcc)", "boundary": "Σ11 (554)/(-1-18)[1-10] asymmetric tilt boundary", "disorientation_deg": 50.5, "series": ["The resistance of grain boundaries in Al (fcc): the misorientation of the (113) twin, on other planes through [1-10]", "The resistance of the Σ11 (554)/(-1-18)[1-10] asymmetric tilt boundary in cubic conductors"], "method": "Landauer transmission at zero bias between two semi-infinite perfect crystals, from plane-wave PAW DFT in our DFT code, in r²SCAN, PBEsol and LAK (the meta-GGA of Lebeda, Aschebrock and Kümmel), all on one structure. The junction's potential comes from a slab of 246 atoms, with about 15 Å or more of each crystal, k-points that span 38 Å or more, a Gaussian smearing of 0.1 eV and no search for lower electronic states. Each crystal's potential comes from a bulk run of its own. The plane waves fade out smoothly around 300 eV in r²SCAN, 300 eV in PBEsol and 570 eV in LAK. The conductance per area, G, is averaged over the electrons' energies at 300 K, with the atoms at rest, and is summed over 229 inequivalent k-points in r²SCAN, which the program refined. With G₁ and G₂ the perfect crystals' ballistic conductances, the specific resistance is 1/G − (1/G₁ + 1/G₂)/2, a formula that takes the arriving electrons' directions to be randomised. 1 fΩ m² is 10⁻¹⁵ Ω m². In r²SCAN, PBEsol and LAK we left out the program's second self-consistent run, at 300 K and on refined k-points.", "structure_found_by": "The clean boundary is flat, ordered and at 0 K. 3,590 trials on interatomic potentials, ranked by the learned potential PET-MAD, proposed its forms. r²SCAN relaxed the best in a periodic bicrystal, whose boundaries are about 19 Å apart, and this is the lowest that ended soundly, or the simplest that ties with it. It was then set between two perfect crystals at r²SCAN's lattice, which were held at the offset of that bicrystal's grains, and r²SCAN relaxed the 31 Å between them again, in a slab with about 7 Å or more of each.", "tests": "On 15 ordered grain boundaries in 11 conductors, 25 Å of each crystal in the slab changed the resistance by at most 0.5%. Relaxing a region about 10 Å thicker around each of those boundaries changed its resistance by at most 2%. As a second code, SIESTA with TBtrans repeated 200 of our smaller ordered boundaries in PBEsol, on the same structures and by the same formula. Of those, 95 had a guest, and 183 were drawn at random. It gave no result on 2 more. Our DFT code's whole resistance differed from SIESTA's by a median 1.3%, and by at most 20%.", "lab_check": "This method missed its lab check. As a share of what measured polycrystals show for each boundary crossed, which is itself uncertain by up to twofold, the median resistance of clean coincidence boundaries was about 90% in Al, 20% in Cu and 20% in Ni. Against less certain measurements it was about 50% in Au and 80% in Mo. Aluminium's coherent twin resisted 9 times as much as in its one measurement, in each of two programs. Earlier studies by this method missed too, as real boundaries in bulk metals resisted more than the calculated ones.", "results": {"r²SCAN": {"specific_resistance_fOhm_m2": 0.39, "conductance_per_fOhm_m2": 0.9163, "perfect_crystal's_ballistic_conductance_per_fOhm_m2": {"lower grain": 1.39, "upper grain": 1.46}, "percent_of_channels_reflected": {"lower grain": 34.3, "upper grain": 37.2}, "percent_that_must_reflect_for_want_of_a_channel_at_the_same_wavevector_of_this_cell": {"lower grain": 5.0, "upper grain": 9.0}, "program's_estimate_of_the_k_sum's_error_in_the_conductance_percent": 0.8}, "PBEsol": {"specific_resistance_fOhm_m2": 0.341, "conductance_per_fOhm_m2": 0.9935, "perfect_crystal's_ballistic_conductance_per_fOhm_m2": {"lower grain": 1.47, "upper grain": 1.53}, "percent_of_channels_reflected": {"lower grain": 32.5, "upper grain": 35.2}, "percent_that_must_reflect_for_want_of_a_channel_at_the_same_wavevector_of_this_cell": {"lower grain": 5.0, "upper grain": 9.0}, "program's_estimate_of_the_k_sum's_error_in_the_conductance_percent": 0.7}, "LAK": {"specific_resistance_fOhm_m2": 0.404, "conductance_per_fOhm_m2": 0.8941, "perfect_crystal's_ballistic_conductance_per_fOhm_m2": {"lower grain": 1.37, "upper grain": 1.43}, "percent_of_channels_reflected": {"lower grain": 34.7, "upper grain": 37.5}, "percent_that_must_reflect_for_want_of_a_channel_at_the_same_wavevector_of_this_cell": {"lower grain": 5.0, "upper grain": 9.0}, "program's_estimate_of_the_k_sum's_error_in_the_conductance_percent": 0.8}}, "range_across_methods_as_percent_of_their_mean": 16.7, "resistivity_that_one_such_boundary_across_a_line_every_10_nm_would_add_uOhm_cm": {"r²SCAN": 3.9, "PBEsol": 3.41, "LAK": 4.04}, "copper_calculated_likewise": {"boundary": "Σ11 (554)/(-1-18)[1-10] asymmetric tilt boundary", "specific_resistance_fOhm_m2": {"r²SCAN": 0.154, "PBEsol": 0.154, "LAK": 0.158}, "this_boundary's_over_that": {"r²SCAN": 2.5, "PBEsol": 2.2, "LAK": 2.6}}, "the_boundary": {"about": "In r²SCAN, for the clean boundary in the periodic bicrystal. A bond joins atoms within 3.41 Å. An atom is disturbed if its neighbours lie, as a root mean square, over a tenth of the shortest bond from their places in either grain.", "lattice_constants_A": [3.995, 3.995, 3.995], "energy_J_m2": 0.477, "excess_volume_A3_per_A2": 0.26, "repeat's_area_A2": 64.8, "the_boundary's_plane_is": "no mirror or glide plane", "disturbed_atoms_per_nm2": 30.9, "net_bonds_missing_per_nm2": 12.3, "shortest_distances_A": {"bicrystal": {"Al–Al": 2.59}, "bulk": {"Al–Al": 2.82}}}, "its_electrons": {"method": "r²SCAN", "percent_reflected_at_0.15_eV_below_the_Fermi_level_at_it_and_0.15_eV_above": [35, 36, 34]}, "structure": {"repeat_in_the_plane_A": [[2.8246, 0.0, 0.0], [0.0, 22.9476, 0.0]], "lower_crystal": {"fills_the_heights_below_A": 3.352, "vectors_A": [[-2.8246, 0.0, 0.0], [0.0, -22.9476, 0.0], [1.4123, 2.4338, 0.2459]], "atoms_A": [["Al", 2.825, 22.948, 9.375]]}, "atoms_between_A": [["Al", 0.0, 10.428, 3.479], ["Al", 1.412, 12.86, 3.731], ["Al", 0.0, 15.296, 3.965], ["Al", 1.412, 17.735, 4.209], ["Al", 0.0, 20.177, 4.459], ["Al", 1.412, 22.615, 4.715], ["Al", 0.0, 2.098, 4.971], ["Al", 1.412, 4.524, 5.22], ["Al", 0.0, 6.949, 5.459], ["Al", 1.412, 9.376, 5.695], ["Al", 0.0, 11.811, 5.935], ["Al", 1.412, 14.257, 6.166], ["Al", 0.0, 16.702, 6.408], ["Al", 1.412, 19.149, 6.663], ["Al", 0.0, 21.587, 6.926], ["Al", 1.412, 1.067, 7.199], ["Al", 0.0, 3.49, 7.454], ["Al", 1.412, 5.911, 7.699], ["Al", 0.0, 8.336, 7.923], ["Al", 1.412, 10.765, 8.146], ["Al", 0.0, 13.206, 8.358], ["Al", 1.412, 15.66, 8.596], ["Al", 0.0, 18.115, 8.841], ["Al", 1.412, 20.561, 9.118], ["Al", 0.0, 0.033, 9.415], ["Al", 1.412, 2.458, 9.684], ["Al", 0.0, 4.876, 9.937], ["Al", 1.412, 7.303, 10.158], ["Al", 0.0, 9.732, 10.376], ["Al", 1.412, 12.164, 10.581], ["Al", 0.0, 14.598, 10.777], ["Al", 1.412, 17.068, 11.013], ["Al", 0.0, 19.522, 11.288], ["Al", 1.412, 21.948, 11.633], ["Al", 0.0, 1.43, 11.912], ["Al", 1.412, 3.844, 12.19], ["Al", 0.0, 6.28, 12.394], ["Al", 1.412, 8.706, 12.61], ["Al", 0.0, 11.141, 12.815], ["Al", 1.412, 13.568, 13.014], ["Al", 0.0, 15.986, 13.158], ["Al", 1.412, 18.471, 13.446], ["Al", 0.0, 20.866, 13.833], ["Al", 1.412, 0.393, 14.134], ["Al", 0.0, 2.798, 14.47], ["Al", 1.412, 5.261, 14.635], ["Al", 0.0, 7.693, 14.868], ["Al", 1.412, 10.125, 15.036], ["Al", 0.0, 12.567, 15.25], ["Al", 1.412, 14.983, 15.433], ["Al", 0.0, 17.345, 15.501], ["Al", 1.412, 19.723, 16.081], ["Al", 0.0, 22.244, 16.258], ["Al", 1.412, 1.795, 16.798], ["Al", 0.0, 4.314, 16.87], ["Al", 1.412, 6.718, 17.14], ["Al", 0.0, 9.177, 17.301], ["Al", 1.412, 11.59, 17.448], ["Al", 0.0, 14.188, 17.686], ["Al", 0.0, 17.738, 18.05], ["Al", 0.0, 20.495, 18.39], ["Al", 0.0, 0.276, 18.782], ["Al", 0.0, 2.978, 19.18], ["Al", 0.0, 5.758, 19.46], ["Al", 1.412, 8.218, 19.529], ["Al", 1.412, 15.887, 19.558], ["Al", 1.412, 12.935, 19.772], ["Al", 0.0, 10.583, 19.844], ["Al", 1.412, 18.793, 20.151], ["Al", 1.412, 21.542, 20.568], ["Al", 1.412, 1.345, 20.983], ["Al", 1.412, 4.119, 21.34], ["Al", 0.0, 14.409, 21.485], ["Al", 1.412, 6.845, 21.828], ["Al", 0.0, 17.084, 21.806], ["Al", 1.412, 9.671, 22.126], ["Al", 0.0, 19.847, 22.326], ["Al", 0.0, 22.611, 22.757], ["Al", 1.412, 12.451, 22.796], ["Al", 0.0, 2.44, 23.163], ["Al", 0.0, 5.193, 23.599], ["Al", 1.412, 15.365, 23.598], ["Al", 0.0, 7.995, 23.999], ["Al", 1.412, 18.109, 24.026], ["Al", 0.0, 10.73, 24.491], ["Al", 1.412, 20.89, 24.501], ["Al", 1.412, 0.72, 24.938], ["Al", 0.0, 13.506, 25.105], ["Al", 1.412, 3.488, 25.374], ["Al", 1.412, 6.269, 25.796], ["Al", 0.0, 16.353, 25.749], ["Al", 1.412, 9.027, 26.27], ["Al", 0.0, 19.139, 26.214], ["Al", 0.0, 21.931, 26.679], ["Al", 1.412, 11.776, 26.792], ["Al", 0.0, 1.763, 27.127], ["Al", 1.412, 14.558, 27.359], ["Al", 0.0, 4.545, 27.57], ["Al", 0.0, 7.307, 28.03], ["Al", 1.412, 17.386, 27.923], ["Al", 1.412, 20.181, 28.396], ["Al", 0.0, 10.063, 28.526], ["Al", 1.412, 0.026, 28.865], ["Al", 0.0, 12.828, 29.053], ["Al", 1.412, 2.809, 29.319], ["Al", 0.0, 15.619, 29.579], ["Al", 1.412, 5.582, 29.786], ["Al", 0.0, 18.429, 30.104], ["Al", 1.412, 8.345, 30.266], ["Al", 0.0, 21.223, 30.578], ["Al", 1.412, 11.108, 30.767], ["Al", 0.0, 1.069, 31.054], ["Al", 1.412, 13.884, 31.279], ["Al", 0.0, 3.847, 31.524], ["Al", 1.412, 16.675, 31.785], ["Al", 0.0, 6.618, 32.009], ["Al", 1.412, 19.473, 32.288], ["Al", 0.0, 9.383, 32.501], ["Al", 1.412, 22.263, 32.767], ["Al", 0.0, 12.154, 32.994], ["Al", 1.412, 2.099, 33.246], ["Al", 0.0, 14.936, 33.484], ["Al", 1.412, 4.875, 33.722], ["Al", 0.0, 17.729, 33.976]], "upper_crystal": {"fills_the_heights_above_A": 34.099, "vectors_A": [[2.8246, 0.0, 0.0], [0.0, 22.9476, 0.0], [-1.4123, -10.083, 0.2459]], "atoms_A": [["Al", 1.412, 17.391, 27.83]]}}, "run_times": ["r²SCAN relaxation between two leads, in our DFT code (180 atoms): 11 s on one H100.", "r²SCAN transmission in our DFT code (246 atoms): 76 s on one H100.", "PBEsol transmission in our DFT code (246 atoms): 81 s on one H100.", "LAK transmission in our DFT code (246 atoms): 133 s on one H100."]}